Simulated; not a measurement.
{"formula": "Y5RuIr2", "space_group": "Pbam", "property": "Mössbauer parameters", "of": {"nucleus": "99Ru"}, "method": {"name": "r²SCAN", "program": "dft", "known_error": "In our tests its isomer shifts missed 11 measured ones by 0.06 mm/s on average, of a range of 1.9."}, "notes": ["The parameters are for atoms at rest. Velocities are for the γ ray of 89.4 keV. The coupling is eQVzz, for the excited level's tabulated quadrupole moment Q of +231 mb (Stone, IAEA, INDC(NDS)-0833, 2021).", "The isomer shift is against Ru metal, from the density at the nucleus by a straight line that is fitted to the measured shifts of 11 sites. Four of those are complex ions, which we calculated in salts of our own choice. We haven't compared this nucleus's calculated couplings with measured ones.", "Spin–orbit coupling is left out, which can move the gradients at and beside Ir. In our tests it moved some heavy elements' by next to nothing, and Bi's in Bi₂Se₃ by over half."], "structure": {"cell": {"a": 7.54, "b": 11.965, "c": 4.21}, "sites": [["Y", "2a", 0, 0, 0], ["Y", "4g", 0.1665, 0.2972, 0], ["Y", "4h", 0.1724, 0.5927, 0.5], ["Ru", "2c", 0, 0.5, 0], ["Ir", "4h", 0.0334, 0.8295, 0.5]], "relaxed_in": "r²SCAN", "starting_structure": "a calculated one from the Alexandria database"}, "values": {"sites": {"Ru": {"isomer_shift_mm_per_s": 0.36, "quadrupole_coupling_mm_per_s": -0.68, "Vzz_1e21_V_per_m2": -8.84, "asymmetry": 0.56, "Vzz_axis": "at 58° to its shortest bond (to Y)"}}}, "ground_state": {"method": "r²SCAN", "program": "dft", "energy_above_hull_meV_per_atom": 71, "magnetic_order": "none"}, "notes_on_the_results": {"notes": ["By Löwdin's projections, Ru's d orbitals hold 7.73 electrons, and dxy + dx²−y² − (dxz + dyz)/2 − dz² is +0.02, with z along the axis of Vzz. These counts move charge from anions to cations, so they compare only between sites with like neighbours, and to about 0.03 electron. A positive imbalance makes Vzz more positive, but uneven p orbitals, which aren't counted, often outweigh it."]}, "run_times": {"this_property": ["r²SCAN single point with electric field gradients, 2 runs (16 atoms): 14 s (240 k-points) and 21 s (480 k-points) on 16 vCPUs (AMD EPYC).", "r²SCAN single point (16 atoms, 240 k-points): 12 s on 16 vCPUs (AMD EPYC).", "Together these used 13 vCPU-minutes."]}}